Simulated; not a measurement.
{"formula": "Tm2Au2In", "space_group": "P4/mbm", "property": "orbital make-up of the electronic states", "method": {"name": "r²SCAN, with Löwdin's projections of the states", "program": "our DFT code", "known_error": "In our tests on 61 crystals, our DFT code and VASP agreed within 0.05 eV on a centre and 1 point on a share nine times in ten, but another choice of orbitals often changes a share by 10 to 60% of itself, and typically moves a centre by 0.1 eV, or by 0.3 for an early metal's d and 0.7 for a metal's p."}, "notes": ["Our DFT code projects the states on free atoms' orbitals, made orthogonal by Löwdin's method, and our own script averages over energy, so counts and shares are approximate.", "A shell's centre is the mean energy of the middle 80% of its filled states, over all its element's atoms, and its marks are the means around their 10% and 90% points. Its count includes its share of the bonds, so a formally empty shell has one too.", "Energies are from the Fermi level, and states are counted down to −12 eV, or −17 for Tm 5d, In 5s and In 5p. A shell may have gaps between its marks, so its centre is a mean and needn't be a level. Weight in a distant band can pull a mark far out, and the centre too.", "Densities of states are of both spins, and are converged to about 5%, except beside narrow peaks and in dips. Those at the Fermi level are averaged over about 0.1 eV, so beside a steep edge they take in its tail.", "The rest of the states lies in shells that aren't named, such as most elements' outer s, or in no orbital, as between the atoms. Most metals' empty p shells aren't projected on, so their neighbours' counts and shares take in part of that weight.", "The d shell of Tm is wide enough to take in part of the neighbours' states, so its weight in the filled states and at the Fermi level can be too high.", "These states are calculated without spin–orbit coupling, which would split Au 5d and In 5p.", "The remaining notes are on the crystal's structure and ground state.", "Tm is calculated as trivalent, with its 4f electrons held in the core, so their moment and levels are left out. Its PAW file is pslibrary's, regenerated with an added f projector that was set by agreement with VASP.", "The ground state's values with spin–orbit coupling are our DFT code's without it, plus the changes that VASP finds in r²SCAN, since our DFT code can't add it with our PAW files that hold 4f electrons in the core."], "structure": {"cell": {"a": 7.839, "c": 3.638}, "sites": [["Tm", "4g", 0.1678, 0.6678, 0], ["Au", "4h", 0.3704, 0.8704, 0.5], ["In", "2b", 0, 0, 0.5]], "relaxed_in": "r²SCAN", "starting_structure": "a calculated one from the Materials Project"}, "values": {"filled_shells": {"Tm 5d": {"electrons_per_atom": 2.2, "centre_eV": -2.82, "lower_mark_eV": -6.3, "upper_mark_eV": -0.3}, "Au 5d": {"electrons_per_atom": 9.5, "centre_eV": -5.33, "lower_mark_eV": -6.2, "upper_mark_eV": -4.3}, "In 5s": {"electrons_per_atom": 1.2, "centre_eV": -5.68, "lower_mark_eV": -7.8, "upper_mark_eV": -2.3}, "In 5p": {"electrons_per_atom": 2.4, "centre_eV": -2.48, "lower_mark_eV": -6.1, "upper_mark_eV": -0.5}}, "states_at_the_fermi_level_per_eV_per_atom": 0.5, "mean_states_per_eV_per_atom_in_ranges_from_the_fermi_level": {"−1.5 to 0 eV": 0.52, "−0.3 to 0 eV": 0.58, "0 to 0.3 eV": 0.42, "0 to 1.5 eV": 0.43}, "shares_at_the_fermi_level_percent": {"Tm 5d": 56, "In 5p": 16, "Au 5d": 5, "In 5s": 1, "the rest": 22}, "states_at_the_fermi_level_per_eV_per_atom_of_its_element": {"Tm 5d": 0.71, "Au 5d": 0.063, "In 5s": 0.035, "In 5p": 0.39}}, "ground_state": {"method": "r²SCAN", "program": "our DFT code", "energy_above_hull_meV_per_atom": 0, "magnetic_order_without_4f_moments": "none"}, "notes_on_the_results": {"notes": ["Within 1.5 eV of the Fermi level the density of states, per eV and atom and averaged over about 0.1 eV, is highest (0.68) at −0.90 eV. It stays above half of that from −1.48 to +0.28 eV. Within 1.5 eV of the Fermi level it is lowest (0.32) at +0.40 eV."]}, "run_times": {"this_property": ["Our DFT code, r²SCAN single point with density of states (10 atoms, 250 k-points, 1,458-point k-mesh for the density of states): 21 s on 16 vCPUs (AMD EPYC)."]}}